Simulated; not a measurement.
{"material": "ZrO2 with uncompensated vacancies on 1.56% of the O sites, as a (111) film at 0% biaxial strain", "series": ["ZrO2 with n uncompensated anion vacancies, in a cell of 32 formula units, as a (111) film at 0% strain: the number n changes", "Fluorite oxides with 1 uncompensated anion vacancy, in a cell of 32 formula units, as a (111) film at 0% strain: the host changes", "ZrO2 with 1 uncompensated anion vacancy, in a cell of 32 formula units, as a (111) film: the strain changes"], "method": "Plane-wave PAW DFT in our DFT code, with static nuclei, in a neutral periodic cell of 32 formula units, Zr32O63. Structures were searched with the learned potential PET-MAD, which also proposed the steps, and relaxed on r²SCAN+rVV10's forces at the k-point (¼, ¼, ¼). Values in r²SCAN, PBEsol and LDA are each relaxed again in that functional, on its own lattice, and HSE06's are single points on the r²SCAN+rVV10 structures. Energies, gaps and charges are taken on four k-points that include Γ, after a search for lower electronic states, which also tries spin in the main method, and in the others if the gap is narrow. A gap is between the last filled and the first empty level there, a defect's included. The smooth cutoff is centred at 570 eV, or 510 eV in HSE06. The film is a bulk cell with no surfaces, whose plane is held at this strain from the same composition's stress-free polar phase (positive is tensile). It can stretch and shear out of that plane. The polar phase's long axis is a, its polar and spacer layers alternate along b, and its polar axis is c. Space groups are those of the pure oxides. Each phase was tested for a plateau by relaxing its atoms further, towards 0.001 eV/Å, and then its cell if they moved, and any fall of over 0.5 meV per formula unit was kept. Coordinations are Hoppe's effective ones, with their weighted bond lengths. Uncompensated vacancies were put in one at a time, and r²SCAN+rVV10 tried each on every distinct site of each stress-free phase. The search for the tetragonal phase leans against forms in which Hf and Zr lose their eighth bond, and of two searches for a sevenfold phase, one that keeps it whole is preferred to one that half collapses. Each rival phase is clamped to the same plane, in the lowest of the orientations that fit it best. The polar phase has the film's named orientation, and is listed again in its own lowest one, which is the fair match for its rivals. Lattices are in the first one's axes. The orientations that are tried follow the pure phase's shape and symmetry, so with dopants or vacancies an untried one can lie lower. The other methods keep the main one's orientations, which needn't be their lowest, as the functionals differ in how far they favour a denser one. A phase that wasn't found may last in an orientation that fits less well. Two cells' levels are lined up by the mean electrostatic potential at their O atoms. There is no vibrational, surface or interface energy.", "known_errors": ["The checks against measurements give mean differences, for r²SCAN+rVV10 unless another method is named. Our marks were set beforehand. A value's is in brackets, and changes between compositions or stresses have to be within 50% of their size, with 80% going the right way.", "The polar phase's lattice constants, against measured ones of HfO2 with Ce, Y or Zr and of ZrO2: 0.6% off on 16 values (mark 1%). This met our marks.", "The HSE06 gap, against a film of Hf0.5Zr0.5O2: 6% too high on 1 value (mark 10%). This met our marks.", "The tetragonal phase's energy over the monoclinic's at 0 K, against the heats of that change in hot HfO2 and ZrO2: 28% too high on 2 values (mark 30%); the change is 98% off. This missed our marks.", "Whether the dopants with which one lab found a high remanent polarisation (Y, La, Sr, Ba, Nd, Sm and Er) favour polar over monoclinic HfO2, at 6.25%, more than those with a low one (Al, Ga, In, Mg, Co and Ni): 42 of 42 pairs go the right way. This met our marks. The order within either group wasn't tested.", "Which way HfO2's phases move with more Y, Sr, Ba, Mg or Ce, against experiment: 5 of 6 go the right way. This met our marks. The wrong one is Mg's.", "Other dopants weren't checked, nor the effects of vacancies or strain.", "VASP's r²SCAN+rVV10 differs by 6% on 23 energies (of 36 meV per formula unit on average).", "In undoped crystals, on 33 energies (of 47 meV per formula unit on average), the differences from the RPA are 6% for r²SCAN+rVV10, 33% for r²SCAN, 13% for PBEsol, 35% for LDA and 50% for HSE06.", "A doped cell's stress-free phases are searched twice, the second time harder. So a lower form may remain.", "Another quasi-random arrangement of the dopants changed 84 energies between phases by 24% on average, and 28 meV per formula unit at most."], "doubts": ["Some of these results are doubtful; see the notes after them."], "energy_over_the_polar_phase_meV_per_formula_unit": {"monoclinic (P2₁/c)": {"r²SCAN+rVV10": 50.0, "r²SCAN": 32.2, "PBEsol": 41.1, "LDA": 61.5, "HSE06": 20.4, "methods_agree_on_the_sign": "yes"}, "antipolar orthorhombic (Pbca)": {"r²SCAN+rVV10": -14.5, "r²SCAN": -10.7, "PBEsol": -12.2, "LDA": -14.2, "HSE06": -8.0, "methods_agree_on_the_sign": "yes"}, "tetragonal (P4₂/nmc)": {"r²SCAN+rVV10": 24.8, "r²SCAN": 28.2, "PBEsol": 25.2, "LDA": 10.5, "HSE06": 29.4, "methods_agree_on_the_sign": "yes"}, "best-oriented polar": {"r²SCAN+rVV10": 0.0, "r²SCAN": 0.0, "PBEsol": 0.0, "LDA": 0.0, "HSE06": 0.0, "methods_agree_on_the_sign": "too close to tell"}}, "lowest_of_these": {"r²SCAN+rVV10": "antipolar", "r²SCAN": "antipolar", "PBEsol": "antipolar", "LDA": "antipolar", "HSE06": "antipolar"}, "changes": {"from": "ZrO2 with uncompensated vacancies on 1.56% of the O sites, stress-free", "the monoclinic (P2₁/c) phase's energy over that of the polar phase in the film's named orientation, in meV per formula unit": {"r²SCAN+rVV10": 78.4, "r²SCAN": 76.5, "PBEsol": 87.6, "LDA": 94.8, "HSE06": 76.3, "methods_agree_on_the_sign": "yes"}, "the antipolar orthorhombic (Pbca) phase's energy over that of the polar phase in the film's named orientation, in meV per formula unit": {"r²SCAN+rVV10": 0.6, "r²SCAN": 0.7, "PBEsol": 0.5, "LDA": 0.5, "HSE06": 0.9, "methods_agree_on_the_sign": "too close to tell"}, "the tetragonal (P4₂/nmc) phase's energy over that of the polar phase in the film's named orientation, in meV per formula unit": {"r²SCAN+rVV10": 0.8, "r²SCAN": 0.5, "PBEsol": 1.0, "LDA": 2.4, "HSE06": 0.8, "methods_agree_on_the_sign": "too close to tell"}, "the polar phase's gap, in eV": {"r²SCAN+rVV10": 0.0, "r²SCAN": 0.0, "PBEsol": 0.0, "LDA": -0.01, "HSE06": 0.0, "methods_agree_on_the_sign": "too close to tell"}, "the polar phase's last filled and first empty levels, in eV": {"HSE06": [0.0, 0.0]}}, "phases": {"polar orthorhombic (Pca2₁)": {"search": "PET-MAD relaxed 1 start, of which 1 kept this phase, and r²SCAN+rVV10 refined 2.", "r²SCAN+rVV10": {"a_b_c_A": [5.268, 5.062, 5.075], "volume_per_cation_site_A3": 33.83, "by_element": {"Zr": {"coordination": 6.6, "bond_A": 2.145, "bader_charge_e": 2.65}, "O": {"coordination": 3.4, "bond_A": 2.144, "bader_charge_e": -1.35}}, "mean_anion_shifts_from_fluorite_A": {"tetragonal_along_a": 0.362, "polar_along_c": 0.298, "antipolar_along_c": 0.29}, "mean_stress_in_the_plane_GPa": 0.0, "rms_shift_from_the_pure_phase_A": 0.03}, "r²SCAN": {"a_b_c_A": [5.281, 5.074, 5.09]}, "PBEsol": {"a_b_c_A": [5.252, 5.052, 5.062]}, "LDA": {"a_b_c_A": [5.211, 5.017, 5.021]}, "gap_eV": {"r²SCAN+rVV10": 1.69, "r²SCAN": 1.67, "PBEsol": 1.35, "LDA": 1.32, "HSE06": 2.32}, "lowest_sites_found": [{"what": "anion vacancy", "bonded_sites": ["Zr", "Zr", "Zr", "Zr"]}]}, "monoclinic (P2₁/c)": {"search": "PET-MAD relaxed 2 starts, of which 0 kept this phase, and r²SCAN+rVV10 refined 1.", "r²SCAN+rVV10": {"a_b_c_A": [5.09, 5.195, 5.399], "angles_deg": [85.1, 88.4, 90.5], "volume_per_cation_site_A3": 35.54, "by_element": {"Zr": {"coordination": 6.1, "bond_A": 2.131, "bader_charge_e": 2.65}, "O": {"coordination": 3.2, "bond_A": 2.134, "bader_charge_e": -1.35}}, "mean_stress_in_the_plane_GPa": 3.2}, "r²SCAN": {"a_b_c_A": [5.103, 5.208, 5.425], "angles_deg": [85.0, 88.3, 90.5]}, "PBEsol": {"a_b_c_A": [5.083, 5.187, 5.393], "angles_deg": [85.0, 88.2, 90.4]}, "LDA": {"a_b_c_A": [5.042, 5.145, 5.322], "angles_deg": [85.4, 88.5, 90.5]}, "gap_eV": {"r²SCAN+rVV10": 1.71, "r²SCAN": 1.69, "PBEsol": 1.35, "LDA": 1.34, "HSE06": 2.35}, "last_filled_and_first_empty_levels'_shifts_from_the_polar_phase_eV": {"HSE06": [0.07, 0.1]}, "lowest_sites_found": [{"what": "anion vacancy", "bonded_sites": ["Zr", "Zr", "Zr", "Zr"]}]}, "antipolar orthorhombic (Pbca)": {"search": "PET-MAD relaxed 6 starts, of which 6 kept this phase, and r²SCAN+rVV10 refined 3.", "r²SCAN+rVV10": {"a_b_c_A": [5.265, 5.043, 5.074], "angles_deg": [90.2, 90.1, 90.3], "volume_per_cation_site_A3": 33.68, "by_element": {"Zr": {"coordination": 6.7, "bond_A": 2.15, "bader_charge_e": 2.65}, "O": {"coordination": 3.4, "bond_A": 2.148, "bader_charge_e": -1.35}}, "mean_stress_in_the_plane_GPa": 0.9}, "r²SCAN": {"a_b_c_A": [5.275, 5.056, 5.09], "angles_deg": [90.2, 90.1, 90.3]}, "PBEsol": {"a_b_c_A": [5.251, 5.033, 5.062], "angles_deg": [90.2, 90.0, 90.2]}, "LDA": {"a_b_c_A": [5.213, 4.998, 5.02], "angles_deg": [90.2, 90.0, 90.2]}, "gap_eV": {"r²SCAN+rVV10": 1.66, "r²SCAN": 1.63, "PBEsol": 1.29, "LDA": 1.24, "HSE06": 2.29}, "last_filled_and_first_empty_levels'_shifts_from_the_polar_phase_eV": {"HSE06": [-0.02, -0.06]}, "lowest_sites_found": [{"what": "anion vacancy", "bonded_sites": ["Zr", "Zr", "Zr", "Zr"]}]}, "tetragonal (P4₂/nmc)": {"search": "PET-MAD relaxed 3 starts, of which 3 kept this phase, and r²SCAN+rVV10 refined 4.", "r²SCAN+rVV10": {"a_b_c_A": [5.208, 5.079, 5.08], "angles_deg": [89.7, 90.6, 90.5], "volume_per_cation_site_A3": 33.59, "by_element": {"Zr": {"coordination": 6.5, "bond_A": 2.154, "bader_charge_e": 2.66}, "O": {"coordination": 3.3, "bond_A": 2.154, "bader_charge_e": -1.35}}, "mean_stress_in_the_plane_GPa": 0.4, "rms_shift_from_the_pure_phase_A": 0.04, "share_of_Hf_and_Zr_with_eight_bonds_of_those_that_vacancies_allow": 1}, "r²SCAN": {"a_b_c_A": [5.229, 5.09, 5.091], "angles_deg": [89.8, 90.6, 90.4]}, "PBEsol": {"a_b_c_A": [5.186, 5.067, 5.068], "angles_deg": [89.8, 90.7, 90.6]}, "LDA": {"a_b_c_A": [5.128, 5.03, 5.031], "angles_deg": [89.7, 90.9, 90.8]}, "gap_eV": {"r²SCAN+rVV10": 1.59, "r²SCAN": 1.61, "PBEsol": 1.17, "LDA": 1.05, "HSE06": 2.24}, "last_filled_and_first_empty_levels'_shifts_from_the_polar_phase_eV": {"HSE06": [0.23, 0.15]}, "lowest_sites_found": [{"what": "anion vacancy", "bonded_sites": ["Zr", "Zr", "Zr", "Zr"]}]}, "best-oriented polar": {"search": "PET-MAD relaxed 2 starts, of which 2 kept this phase, and r²SCAN+rVV10 refined 3.", "r²SCAN+rVV10": {"a_b_c_A": [5.268, 5.062, 5.075], "volume_per_cation_site_A3": 33.83, "by_element": {"Zr": {"coordination": 6.6, "bond_A": 2.145, "bader_charge_e": 2.65}, "O": {"coordination": 3.4, "bond_A": 2.144, "bader_charge_e": -1.35}}, "mean_stress_in_the_plane_GPa": 0.0}, "r²SCAN": {"a_b_c_A": [5.281, 5.074, 5.09]}, "PBEsol": {"a_b_c_A": [5.252, 5.052, 5.062]}, "LDA": {"a_b_c_A": [5.211, 5.017, 5.021]}, "gap_eV": {"r²SCAN+rVV10": 1.69, "r²SCAN": 1.67, "PBEsol": 1.35, "LDA": 1.32, "HSE06": 2.32}, "last_filled_and_first_empty_levels'_shifts_from_the_polar_phase_eV": {"HSE06": [0.0, 0.0]}}, "non-polar orthorhombic (Pbcn)": {"not_found": "It wasn't found without stress, so it wasn't tried as a film."}}, "r²SCAN+rVV10_structure_of_the_polar_phase": {"cell_A": [[10.535, 0.001, 0.001], [-0.005, 10.124, 0.001], [-0.005, 0.001, 10.149]], "fractional_positions": {"Zr": "0.0163 0.0075 0.0014; 0.0164 0.0090 0.4983; 0.9825 0.2439 0.2518; 0.9840 0.2414 0.7507; 0.0158 0.5087 0.9989; 0.0155 0.5096 0.5010; 0.9849 0.7421 0.2495; 0.9847 0.7420 0.7505; 0.2364 0.0088 0.2468; 0.2347 0.0076 0.7501; 0.2639 0.2399 0.0007; 0.2660 0.2414 0.4990; 0.2347 0.5081 0.2501; 0.2345 0.5083 0.7499; 0.2659 0.7406 0.9996; 0.2654 0.7422 0.4995; 0.5157 0.0083 0.9999; 0.5149 0.0087 0.4999; 0.4842 0.2412 0.2502; 0.4841 0.2412 0.7507; 0.5153 0.5078 0.9997; 0.5152 0.5088 0.5003; 0.4841 0.7409 0.2496; 0.4851 0.7413 0.7500; 0.7347 0.0084 0.2507; 0.7347 0.0088 0.7499; 0.7660 0.2417 0.9998; 0.7649 0.2414 0.5008; 0.7339 0.5093 0.2504; 0.7345 0.5084 0.7501; 0.7657 0.7410 0.9996; 0.7654 0.7418 0.5003", "O": "0.1177 0.1446 0.3688; 0.1335 0.1452 0.6260; 0.1162 0.1466 0.8837; 0.0676 0.4070 0.1778; 0.1835 0.4107 0.4321; 0.0655 0.4108 0.6826; 0.1845 0.4109 0.9317; 0.1331 0.6442 0.1257; 0.1160 0.6442 0.3752; 0.1337 0.6448 0.6256; 0.1167 0.6438 0.8752; 0.0667 0.9138 0.1829; 0.1835 0.9111 0.4343; 0.0649 0.9119 0.6826; 0.1840 0.9086 0.9300; 0.3821 0.1050 0.1256; 0.3673 0.1058 0.3762; 0.3835 0.1059 0.6259; 0.3659 0.1051 0.8757; 0.3122 0.3357 0.1850; 0.4340 0.3397 0.4317; 0.3161 0.3396 0.6814; 0.4344 0.3377 0.9342; 0.3832 0.6033 0.1255; 0.3661 0.6056 0.3755; 0.3838 0.6064 0.6256; 0.3669 0.6052 0.8753; 0.3159 0.8369 0.1810; 0.4341 0.8394 0.4313; 0.3161 0.8401 0.6818; 0.4345 0.8390 0.9319; 0.6347 0.1435 0.1258; 0.6162 0.1446 0.3758; 0.6333 0.1443 0.6259; 0.6163 0.1440 0.8759; 0.5645 0.4106 0.1825; 0.6842 0.4110 0.4326; 0.5655 0.4105 0.6824; 0.6838 0.4101 0.9318; 0.6335 0.6443 0.1257; 0.6161 0.6445 0.3760; 0.6338 0.6441 0.6258; 0.6166 0.6440 0.8755; 0.5657 0.9106 0.1821; 0.6839 0.9107 0.4313; 0.5659 0.9104 0.6814; 0.6842 0.9102 0.9317; 0.8889 0.1092 0.1256; 0.8658 0.1060 0.3761; 0.8838 0.1057 0.6255; 0.8662 0.1054 0.8757; 0.8141 0.3407 0.1819; 0.9342 0.3398 0.4338; 0.8160 0.3389 0.6826; 0.9331 0.3403 0.9307; 0.8840 0.6057 0.1259; 0.8664 0.6067 0.3755; 0.8836 0.6061 0.6258; 0.8662 0.6051 0.8754; 0.8169 0.8409 0.1809; 0.9338 0.8403 0.4314; 0.8157 0.8393 0.6823; 0.9350 0.8365 0.9332"}}, "notes_on_the_results": {"doubts": ["The cell that is listed as the monoclinic phase is strongly distorted, and lies 39% of the way to the tetragonal phase."]}, "run_times": ["one phase's search with PET-MAD, and its r²SCAN+rVV10 relaxations in our DFT code, 5 runs (96 atoms): 53 to 155 s each on 4 vCPUs (AMD EPYC).", "r²SCAN+rVV10 single points in our DFT code with a vacancy on each distinct site, and relaxations with steps from PET-MAD, 4 runs (95 atoms): 290 to 429 s each on 4 vCPUs (AMD EPYC).", "tighter r²SCAN+rVV10 relaxations of the phases in our DFT code, 6 runs (95 atoms): 45 to 85 s each on 8 vCPUs (AMD EPYC, AMD EPYC 9755, Intel Xeon 6975P-C).", "one phase's r²SCAN+rVV10 relaxations in our DFT code as a clamped film, with starts and steps from PET-MAD, 5 runs (95 atoms): 327 to 839 s each on 8 vCPUs (AMD EPYC, AMD EPYC 9755, Intel Xeon).", "r²SCAN+rVV10 single points in our DFT code, with a search for lower electronic states and Bader charges (95 atoms): 3,134 s on 8 vCPUs (AMD EPYC 9755).", "the phases, bands and saddle relaxed again in r²SCAN, in our DFT code, with steps from PET-MAD (95 atoms): 3,620 s on 8 vCPUs (AMD EPYC 9755).", "tighter r²SCAN relaxations of the phases in our DFT code (95 atoms): 224 s on 8 vCPUs (AMD EPYC 9755).", "r²SCAN single points in our DFT code, with a search for lower electronic states (95 atoms): 779 s on 8 vCPUs (AMD EPYC 9755).", "the phases, bands and saddle relaxed again in PBEsol, in our DFT code, with steps from PET-MAD (95 atoms): 2,437 s on 8 vCPUs (Intel Xeon 6975P-C).", "tighter PBEsol relaxations of the phases in our DFT code (95 atoms): 175 s on 8 vCPUs (AMD EPYC 9755).", "PBEsol single points in our DFT code, with a search for lower electronic states (95 atoms): 167 s on 8 vCPUs (Intel Xeon 6975P-C).", "the phases, bands and saddle relaxed again in LDA, in our DFT code, with steps from PET-MAD (95 atoms): 3,852 s on 8 vCPUs (AMD EPYC 9755).", "tighter LDA relaxations of the phases in our DFT code (95 atoms): 122 s on 8 vCPUs (AMD EPYC 9755).", "LDA single points in our DFT code, with a search for lower electronic states (95 atoms): 135 s on 8 vCPUs (AMD EPYC 9755).", "HSE06 single points in our DFT code, with a search for lower electronic states (95 atoms): 78 s on one H100."]}